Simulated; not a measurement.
{"formula": "BaSr2SnN", "space_group": "P4/mmm", "property": "electric field gradients and quadrupole couplings", "method": {"name": "r²SCAN+rVV10", "program": "dft", "known_error": "In our tests on 74 crystals, none a known magnet or with a U, 83 quadrupole couplings lay typically 10% from the measured ones, but small ones can be far off, and in four salts with nearly degenerate d orbitals Fe's Mössbauer splittings were mostly 1.6 to 3 times too large."}, "notes": ["The gradients are for atoms at rest. Vzz is the tensor's principal value of largest size. A coupling is the size of eQVzz/h, for the isotope's tabulated quadrupole moment Q (Stone, IAEA, INDC(NDS)-0833, 2021).", "Spin–orbit coupling is left out, which can move the gradients at and beside Sn. In our tests it moved some heavy elements' by next to nothing, and Bi's in Bi₂Se₃ by over half.", "The gradients are those of the magnetic state, whose order, uneven filling of the orbitals or slight distortion can give a site a gradient or an asymmetry that the structure's symmetry forbids. Where it makes a site's atoms differ, the largest is given. An NQR line leaves out the hyperfine field of that order, which would split it.", "The remaining notes are on the crystal's structure and ground state.", "r²SCAN+rVV10 can give a metal moments that are too large, or that the real one lacks, and can choose the wrong order."], "caution": "Some of these results are doubtful; see the notes after them.", "values": {"sites": {"Ba": {"Vzz_1e21_V_per_m2": -14.5, "asymmetry": 0.0, "isotope": "137Ba", "quadrupole_coupling_size_MHz": 82.7, "highest_NQR_line_MHz": 41.4}, "Sr": {"Vzz_1e21_V_per_m2": -15.8, "asymmetry": 0.14, "isotope": "87Sr", "quadrupole_coupling_size_MHz": 116, "highest_NQR_line_MHz": 19.4}, "Sn": {"Vzz_1e21_V_per_m2": -2.76, "asymmetry": 0.0}, "N": {"Vzz_1e21_V_per_m2": 2.74, "asymmetry": 0.0, "Vzz_axis": "along c (towards a neighbouring Ba)", "isotope": "14N", "quadrupole_coupling_size_MHz": 1.36, "highest_NQR_line_MHz": 1.02}}}, "structure": {"cell": {"a": 5.284, "c": 5.324}, "sites": [["Ba", "1a", 0, 0, 0], ["Sr", "2e", 0, 0.5, 0.5], ["Sn", "1c", 0.5, 0.5, 0], ["N", "1b", 0, 0, 0.5]], "relaxed_in": "r²SCAN+rVV10", "starting_structure": "a calculated one from the Alexandria database"}, "ground_state": {"method": "r²SCAN+rVV10", "program": "dft", "energy_above_hull_meV_per_atom": 39, "magnetic_order": "ferromagnetic", "kind_of_order_is_decided_in_this_method": false}, "notes_on_the_results": {"notes": ["By Löwdin's projections, N's p orbital along the axis of Vzz holds 1.24 electrons, and the two across it 1.45 each on average. These counts move charge from anions to cations, so they compare only between sites with like neighbours, and to about 0.03 electron. In our tests such counts followed large changes of a gradient, but not always those of about 10%.", "At Ba, Sr and Sn, a coarser mesh of k-points may change the gradient by up to a quarter, or by 0.04 × 10²¹ V/m² where it is small.", "The remaining notes are on the crystal's structure and ground state.", "The magnetic order is undecided, since the lowest states are too close to rank with confidence."]}, "run_times": {"this_property": ["r²SCAN+rVV10 single point with electric field gradients, 2 runs (5 atoms, spin-polarised): 25 s (1,296 k-points) and 40 s (2,560 k-points) on 16 vCPUs (AMD EPYC).", "r²SCAN+rVV10 single point (5 atoms, 600 k-points, spin-polarised): 60 s on 4 vCPUs (AMD EPYC).", "Together these used 21 vCPU-minutes."]}}